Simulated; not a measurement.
{"formula": "C15H19BBr2Fe", "space_group": "P-1", "property": "effective masses", "method": {"name": "r²SCAN+rVV10 without spin–orbit coupling or phonons, as the bare bands' conductivity masses, averaged over each edge's carriers at 300 K", "program": "The DFT code and BoltzTraP2 26.3.1"}, "notes": ["A carrier's mass is the harmonic mean over directions.", "The distance to the next band is the least at one k-point, among the states within 0.1 eV of the edge.", "A density-of-states mass gives the effective density of states at 300 K, and can lie under the conductivity mass where a band isn't parabolic.", "Values are capped at 50 mₑ. A heavier mass is only rough, and the interpolation's noise can make it far too light.", "Coordinates of k are in the reciprocal axes of the conventional cell.", "The remaining notes are on the crystal's structure and ground state.", "In a crystal of molecules, the gap in r²SCAN+rVV10 was typically 35 to 45% narrower than by G₀W₀ in our tests."], "caution": "Some of these results are doubtful; see the notes after them.", "values": {"electron_mass_mₑ": 4.4, "electron_masses_by_direction_mₑ": {"at 7° from a": 2.1, "at 7° from [011]": 9.7, "at 21° from [01−1]": 10}, "electron_density_of_states_mass_mₑ": 4.1, "effective_density_of_conduction_states_at_300_K_per_cm3": 2.1e+20, "conduction_bottom_at": "zone-boundary point k = (0.5, 0, −0.5)", "distance_to_the_next_conduction_band_eV": 0.01, "hole_mass_mₑ": "over 50", "hole_masses_by_direction_mₑ": {"at 18° from a": "over 50", "at 23° from b": "over 50", "at 6° from [111]": "over 50"}, "hole_density_of_states_mass_mₑ": 27, "effective_density_of_valence_states_at_300_K_per_cm3": 3.5e+21, "valence_top_at": "Γ", "distance_to_the_next_valence_band_eV": 0.0}, "structure": {"cell": {"a": 7.046, "b": 8.55, "c": 12.838, "alpha": 94.2, "beta": 91.65, "gamma": 106.12}, "sites": [["Fe", "2i", 0.0999, 0.1239, 0.2643], ["B", "2i", 0.1393, 0.6341, 0.7472], ["C", "2i", 0.0927, 0.0242, 0.6453], ["C", "2i", 0.0993, 0.8601, 0.6276], ["C", "2i", 0.1424, 0.0759, 0.7535], ["C", "2i", 0.1555, 0.8071, 0.7255], ["C", "2i", 0.179, 0.9434, 0.803], ["C", "2i", 0.2696, 0.2533, 0.0495], ["C", "2i", 0.2719, 0.8981, 0.1101], ["C", "2i", 0.3038, 0.2065, 0.1566], ["C", "2i", 0.3064, 0.0474, 0.1837], ["C", "2i", 0.3497, 0.0571, 0.2941], ["C", "2i", 0.3492, 0.3153, 0.2504], ["C", "2i", 0.3683, 0.9196, 0.3546], ["C", "2i", 0.3752, 0.2224, 0.3354], ["C", "2i", 0.374, 0.4947, 0.2569], ["C", "2i", 0.42, 0.2838, 0.4475], ["H", "2i", 0.0496, 0.0962, 0.5882], ["H", "2i", 0.065, 0.7844, 0.5545], ["H", "2i", 0.1444, 0.1937, 0.7912], ["H", "2i", 0.1583, 0.8922, 0.0492], ["H", "2i", 0.1793, 0.149, -0.0006], ["H", "2i", 0.2183, 0.9421, 0.8847], ["H", "2i", 0.1931, 0.3481, 0.0516], ["H", "2i", 0.2239, 0.7869, 0.1506], ["H", "2i", 0.2612, 0.8048, 0.3255], ["H", "2i", 0.2776, 0.5267, 0.199], ["H", "2i", 0.3455, 0.9423, 0.4374], ["H", "2i", 0.3417, 0.5403, 0.3341], ["H", "2i", 0.368, 0.3908, 0.4663], ["H", "2i", 0.35, 0.1907, 0.4989], ["H", "2i", 0.4074, 0.8947, 0.0713], ["H", "2i", 0.4095, 0.3003, 0.012], ["H", "2i", 0.4204, 0.6817, 0.5333], ["H", "2i", 0.4734, 0.4393, 0.7576], ["H", "2i", 0.516, 0.9029, 0.3482], ["Br", "2i", 0.0891, 0.4616, 0.6352], ["Br", "2i", 0.1699, 0.5698, 0.8865]], "relaxed_in": "r²SCAN+rVV10", "starting_structure": "a measured one from the Crystallography Open Database"}, "ground_state": {"method": "r²SCAN+rVV10", "program": "dft", "energy_above_hull_meV_per_atom": 105, "magnetic_order": "none"}, "notes_on_the_results": {"notes": ["Holes, whose edge lies at Γ: 92 mₑ at 18° from a, 220 at 23° from b and 260 at 6° from [111], with a harmonic mean of 160. Their density-of-states mass, with all bands and valleys, is 26.9 mₑ. At the edge's own wavevector, the next band lies 0.01 eV lower. Among the states within 0.1 eV of the edge, that vertical distance falls to zero.", "HSE06 puts the valence top at zone-boundary point k = (0, 0, 0.5), so the holes' masses may differ from these.", "With spin–orbit coupling the valence top is at a point near k = (0.08, 0, 0.25), so the holes' masses may differ from these.", "The remaining notes are on the crystal's structure and ground state.", "Its volume ends 6% smaller than in the measured structure from which it began. The calculation leaves out thermal and zero-point expansion."], "on_the_method": {"known_error": "We have no test on crystals of molecules or on bands as narrow as its electrons' and holes', whose masses depend strongly on the functional, and whose real carriers often hop as small polarons."}}, "run_times": {"this_property": ["r²SCAN+rVV10 single point with band energies, 5 runs (76 atoms, 18 k-points): from 22 s (bands at 1 k-point) to 4.0 min (bands at 320 k-points) on 16 vCPUs (Intel Xeon), summing to 11 min.", "BoltzTraP2, band interpolation and Boltzmann transport (76 atoms, 8 bands, 294 irreducible k-points): 3 s on 4 vCPUs (Intel Xeon).", "Together these used 2.9 vCPU-hours."]}}